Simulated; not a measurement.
{"formula": "RbRa2Fe2F9", "space_group": "P1", "property": "magnetic ground state among collinear orders", "method": {"name": "r²SCAN+U (U = 2.5 eV on Fe)", "program": "dft", "known_error": "On oxides and halides with a U in our tests, it told rightly whether a magnet has a net moment or is an antiferromagnet in 158 of 184, missed measured ordered moments by 0.3 μB on average, and gave an order to 10 of 11 that really have none."}, "notes": ["The moments are spins alone, and a site's is that within a sphere whose radius is about 0.4 of its atom's shortest bond.", "A label such as Fe1 counts that element's sites, in the structure's order.", "The values with spin–orbit coupling rest on a further run, with no atom moved and the spins started along c. All the others leave it out.", "Nearly all the compounds of Ra from which the hull is built are copies of like elements' compounds, so a missing competing phase is likelier than usual.", "In our tests on five chlorides and bromides, the gap in r²SCAN with a U was up to 1.5 eV too narrow. We have tested no fluoride, whose gap may be several eV too narrow.", "With a U, an order of the d orbitals can distort a crystal far more than it really does."], "caution": "Some of these results are doubtful; see the notes after them.", "structure": {"cell": {"a": 5.922, "b": 5.986, "c": 7.873, "alpha": 90.47, "beta": 112.05, "gamma": 119.06}, "sites": [["Rb", "1a", 0, 0, 0], ["Ra", "1a", 0.425, 0.2154, 0.6424], ["Ra", "1a", 0.8406, 0.4212, 0.2643], ["Fe", "1a", 0.2156, 0.6122, 0.8264], ["Fe", "1a", 0.6412, 0.822, 0.4649], ["F", "1a", 0.3846, 0.9389, 0.3226], ["F", "1a", 0.3858, 0.4315, 0.3284], ["F", "1a", 0.3872, 0.7019, 0.6297], ["F", "1a", 0.485, 0.4841, 0.9577], ["F", "1a", 0.4868, 0.0011, 0.9564], ["F", "1a", 0.898, 0.9368, 0.3276], ["F", "1a", 0.9157, 0.725, 0.6454], ["F", "1a", 0.924, 0.2265, 0.6293], ["F", "1a", 0.9686, 0.4786, 0.957]], "relaxed_in": "r²SCAN+U (U = 2.5 eV on Fe)", "starting_structure": "a guess, made by putting other elements into another crystal's structure, with its cell estimated from like compounds, by learned potentials and a fit to DFT's volumes"}, "values": {"magnetic_order": "ferrimagnetic", "kind_of_order_is_decided_in_this_method": true, "net_moment_μB_per_formula_unit": 0.0, "site_moments_μB": {"Fe1": 3.4, "Fe2": -3.39, "F5": 0.03, "F9": 0.05, "F4": 0.03, "F2": -0.03, "F6": -0.03, "F1": -0.05}, "with_spin_orbit": {"sizes_of_spin_moments_μB": {"Fe": 3.4}}, "without_it_on_the_same_k_points": {"sizes_of_spin_moments_μB": {"Fe": 3.4}}, "list_of_orders": [{"order": "the ground state's order (spins opposed in all of the Fe1–Fe2 pairs at 4.27 Å, all at 4.30 Å, all at 4.36 Å and all at 4.52 Å)", "energy_meV_per_magnetic_atom": -13.2}, {"order": "spins opposed in all of the Fe1–Fe2 pairs at 4.27 Å, all at 4.30 Å, all at 4.36 Å and none at 4.52 Å", "energy_meV_per_magnetic_atom": -13.1}, {"order": "spins opposed in all of the Fe1–Fe2 pairs at 4.27 Å, all at 4.30 Å, none at 4.36 Å and all at 4.52 Å", "energy_meV_per_magnetic_atom": -9.3}, {"order": "spins opposed in all of the Fe1–Fe2 pairs at 4.27 Å, all at 4.30 Å, none at 4.36 Å and none at 4.52 Å", "energy_meV_per_magnetic_atom": -9.3}, {"order": "parallel spins", "energy_meV_per_magnetic_atom": 0}]}, "ground_state": {"method": "r²SCAN+U", "program": "dft", "energy_above_hull_meV_per_atom": 6}, "notes_on_the_results": {"notes": ["By their coarse meshes of k-points, the list's energies can be several meV off.", "The crystal's structure is within 0.1 Å of space group Cm.", "The crystal's relaxation began in space group R3m with 14 atoms in the primitive cell, and didn't keep that symmetry.", "Its opposed Fe moments are equal, as in an antiferromagnet, and it counts as ferrimagnetic only because no symmetry relates their sites. Spins are opposed in all of the Fe1–Fe2 pairs at 4.27 Å and in all at 4.29 Å. The pairs that F bridges at over 140° are Fe–F–Fe at 4.27 to 4.35 Å (170 to 177°), all opposed.", "This is the lowest state found from 17 collinear starts. The list's distances and energies, per Fe, are from rougher runs with fewer k-points, on the structure relaxed from parallel spins. With the two compared states relaxed and with the full k-points, this state lies 13.3 meV per Fe below parallel spins. The list leaves out further states, from −9.0 up.", "The electrons with a U may settle in several states, and this is the lowest that a search found in this cell. The orbitals with a U have less symmetry than the starting structure, and the atoms were free to follow. A run that starts from free atoms' orbitals, with high parallel spins, ends instead in a metal. Before DFT's relaxation, which may have begun from a structure that a learned potential had relaxed, that lies 109 meV per atom above the lowest state that a search of the orbitals finds."]}}